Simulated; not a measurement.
{"formula": "ZrTi3As2", "space_group": "I4mm", "property": "relaxed structure and formation energy", "method": {"name": "r²SCAN", "program": "dft", "known_error": "On compounds other than oxides and halides in our tests, it missed measured formation enthalpies by 0.06 eV per atom and volumes by 1.6% on average. Its competing phases and elements may have used any of our builds. Put on one zero, their energies agreed within 0.13 meV per atom in nine of ten, but about one magnetic run in fifty ended in another state."}, "notes": ["A learned potential took the relaxation's first steps, and DFT finished it. No distortion of lower symmetry was looked for, except any that an order of spins or orbitals brings, so the crystal may be unstable against one.", "The hull is built from a list of measured and predicted phases of these elements, in the same method. Most of those were relaxed by a learned potential and then loosely by DFT, which in a few left the potential's cell as it was.", "In our tests the cohesive energies of 22 transition metals missed by 0.4 eV per atom on average, and a compound carries its elements' errors in proportion.", "The states at the Fermi level are averaged over about 0.1 eV.", "A label such as Ti1 counts that element's sites, in the structure's order.", "Our list of phases has no other structure of this formula, so none was compared.", "The relaxed crystal is itself among the listed phases, one from the Materials Project."], "values": {"formation_energy_eV_per_atom": -0.998, "energy_above_hull_meV_per_atom": 20, "cohesive_energy_eV_per_atom": 5.25, "band_gap_eV": 0.0, "states_at_fermi_level_per_eV_per_atom": 0.51, "unenhanced_sommerfeld_coefficient_mJ_per_K2_per_mol_of_atoms": 1.21, "density_g_per_cm3": 6.31, "volume_Å3_per_atom": 16.87, "magnetic_order": "none", "dimensions_of_bonding": 3, "is_polar": true, "nearest_neighbours_Å": {"Ti–Ti": 2.64, "Ti–As": 2.67, "Zr–As": 2.71}, "neighbours": {"Zr": "5 As (1 at 2.71 and 4 at 2.73 Å), 8 Ti (4 at 3.25 and 4 at 3.35 Å) and 4 Zr at 3.73 Å", "Ti1": "5 As (4 at 2.71 and 1 at 2.78 Å), 4 Ti at 3.16 Å and 4 Zr at 3.35 Å", "Ti2": "6 Ti (4 at 2.64 and 2 at 3.16 Å), 4 As (2 at 2.67 and 2 at 2.70 Å) and 2 Zr at 3.25 Å", "As1": "5 Ti (4 at 2.70 and 1 at 2.78 Å) and 4 Zr at 2.73 Å", "As2": "8 Ti (4 at 2.67 and 4 at 2.71 Å) and 1 Zr at 2.71 Å"}, "lowest_mixture_of_other_formulas": [{"formula": "Ti2As", "space_group": "Pnma", "share_of_atoms": 0.5, "formation_energy_eV_per_atom": -0.938, "structure_is_from": "OQMD"}, {"formula": "ZrTiAs", "space_group": "I4/mmm", "share_of_atoms": 0.5, "formation_energy_eV_per_atom": -1.1, "structure_is_from": "the Materials Project"}], "energy_above_that_mixture_meV_per_atom": 20}, "structure": {"cell": {"a": 3.728, "c": 14.566}, "sites": [["Zr", "2a", 0, 0, 0], ["Ti", "2a", 0, 0, 0.3578], ["Ti", "4b", 0, 0.5, 0.1829], ["As", "2a", 0, 0, 0.5488], ["As", "2a", 0, 0, 0.8137]], "relaxed_in": "r²SCAN", "before_relaxation": {"source": "a calculated one from the Materials Project", "space_group": "I4mm", "cell": {"a": 3.727, "c": 14.597}, "sites": [["Zr", "2a", 0, 0, 0], ["Ti", "2a", 0, 0, 0.3586], ["Ti", "4b", 0, 0.5, 0.1831], ["As", "2a", 0, 0, 0.5489], ["As", "2a", 0, 0, 0.8142]]}}, "notes_on_the_results": {"notes": ["Through its 5 As, Zr shares edges with 4 Zr and 8 Ti, and corners with 4 Zr (Zr–As–Zr 150°) and 12 Ti. Through its 5 As, Ti1 shares edges with 4 Zr and 8 Ti, and corners with 16 Ti (Ti–As–Ti 131 to 153°). Through its 4 As, Ti2 shares edges with 2 Zr and 8 Ti, and corners with 6 Zr and 6 Ti (Ti–As–Ti 131 to 136°).", "The formation energy is relative to ω-Zr (lower in r²SCAN than its usual form), ω-Ti (lower in r²SCAN than its usual form) and black As (not its usual form).", "No lower state came from starting with parallel or opposed spins."]}, "run_times": {"relaxation_and_ground_state": ["The learned potential PET-MAD, first guess at the structure, which DFT may not use (6 atoms): 14 s on 4 vCPUs (Intel Xeon).", "r²SCAN single point, 11 runs: from 5 s (6 atoms, 392 k-points, light settings) to 30 s (12 atoms, 196 k-points, spin-polarised, light settings) on 4 vCPUs, summing to 3.5 min.", "r²SCAN single point (12 atoms, 200 k-points, spin-polarised, light settings): 12 s on 16 vCPUs (AMD EPYC).", "r²SCAN relaxation (6 atoms, 400 k-points, 5 steps): 9 s on 4 vCPUs (AMD EPYC 9R45).", "r²SCAN single point with band energies (6 atoms, 512 k-points, bands at 184 k-points): 15 s on 4 vCPUs (Intel Xeon 6975P-C).", "Together these used 20 vCPU-minutes."]}}